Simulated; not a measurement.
{"material": "amorphous SiO₂/largely crystalline HfO₂ with an oxide layer of 75% Nd and 25% Dy", "family": "dipole layers between amorphous silica and largely crystalline hafnia", "design": {"dopant": "Dy", "codopant": "Nd", "share": 75}, "added_cations_1e14_per_cm2": {"Dy": 1.81, "Nd": 5.44}, "method": "Learned potentials made this structure. NEP89 quenched the two films, and PET-MAD relaxed them, and then, with every mass set to 25 u, melted the middle of the stack at 5000 K, held it at 3200 K for 4.5 ps, cooled it to 1400 K in 9 ps and then to 100 K, and relaxed it. r²SCAN in our DFT code at 500 eV (PAW, Γ point, dipole correction) then relaxed it for up to 12 steps, towards 0.12 eV/Å. Atoms tagged 0 stayed where the potentials put them, and those tagged 2 moved as one body. The undoped stacks' and crystalline oxides' values were calculated beforehand in our DFT code, with the same PAW files. A threshold shift is the vacuum step of a blank, which is the same stack with a layer of HfO₂, less this stack's. The learned potential is poor for open 4f shells, so it melted Y in place of Dy, and only the DFT relaxation tells the two apart. There Dy is trivalent, with its 4f electrons held in the core, so their levels are left out of the gap. The learned potential is poor for open 4f shells, so it melted La in place of Nd, and only the DFT relaxation tells the two apart. There Nd is trivalent, with its 4f electrons held in the core, so their levels are left out of the gap.", "check_against_measurements": "This method missed its check: for six elements, differences between mean shifts were 0.32 V off, where 0.25 was allowed and predicting no change gives 0.44. That supports a large change's direction, and not its size. The other quantities are unchecked. Measured with Dy alone, in other stacks: about −0.25 V from a 1 nm cap, of which an unknown share reached the interface (Van Elshocht et al., Journal of Vacuum Science and Technology B 27, 209, 2009). No measured shift was compared for Nd.", "limits": "There is no silicon channel, gate metal or fixed charge, and the layer was put at the interface by hand. The potentials have no explicit long-range electrostatics. PET-MAD's energies favour large dipoles more than r²SCAN's do, so it probably exaggerates differences between layers. The slab's free faces can set its gap. The melt's height is fixed by an assumed volume for each oxide, which the added thickness mostly repeats.", "note": "This is one small glass. Its step scatters from glass to glass by 0.6 to 1.2 V, depending on the layer, so only the mean of many is a prediction. A state's shares are as our DFT code divides it among the atoms, and another division would give other shares.", "caution": "Some of these results are doubtful; see the notes after them.", "zero_of_the_shifts": "The blank only adds HfO₂ to HfO₂, which should shift nothing, yet its vacuum step lies 0.26 ± 0.05 V from that of the stack with no layer, for an unknown cause. So the zero of these shifts is unsure by about that much, and those from the blank were mostly more negative than the measured ones.", "threshold_shift_of_all_cells_V": {"mean": -0.584, "standard_error": 0.072, "cells": 128, "mean_from_the_stack_with_no_layer": -0.319}, "r2SCAN": {"vacuum_step_hafnia_less_silica_eV": -0.616, "slab_gap_eV": 4.126, "highest_filled_state_shares": {"Si": 0.01, "O": 0.95, "Hf": 0.0, "Dy": 0.01, "Nd": 0.02}, "lowest_empty_state_shares": {"Si": 0.19, "O": 0.61, "Hf": 0.03, "Dy": 0.04, "Nd": 0.13}, "threshold_shift_V": -1.526, "largest_force_left_eV_per_angstrom": 0.101, "dopants": {"Dy": {"effective_coordination_number": 5.17, "oxygen_bond_angstrom": 2.279, "share_of_its_oxygens_on_Si": 0.82, "share_of_its_oxygens_on_Hf": 0.09}, "Nd": {"effective_coordination_number": 5.09, "oxygen_bond_angstrom": 2.378, "share_of_its_oxygens_on_Si": 0.36, "share_of_its_oxygens_on_Hf": 0.77}}, "Si_O_Si_bridges": 38, "oxygens_on_one_Si": 20, "O_O_bonds": 0}, "structure_from_the_learned_potentials": {"cell_angstrom": [10.5, 10.5, 30.0], "elements": "Si Si O O O Si O Si Si O O Si O O Si O O O O O O Si O O Si Si Si Si O O O Si O O O O Si O Si O O O O O Si O O O Si O O Si O Si O O Si O O O Si O Si O O O O O Si O Si O Hf O Hf O O O O O O O O O Hf Hf Hf Hf O O O O O O O Hf Hf Hf O O O O O Hf Hf O O O O Hf O Hf O O O Hf O Hf Hf O Hf O O Hf O O O O Hf Hf Hf O Hf O O O O O Hf O Hf O O O Dy Nd Nd O O Dy O O O Nd O O O Nd O O Nd Nd O O", "tags": "11010011101110000100101101000010011000100000001101111100010111110011101111111111112121212122211211222122222122221212212212121221212111212111122211111111111111111111", "positions_angstrom": [[0.708, 7.096, 14.198], [5.942, 6.277, 10.469], [6.332, 1.3, 5.493], [9.182, 2.763, 13.747], [5.314, 8.679, 8.701], [4.929, 1.329, 6.347], [4.062, 1.304, 12.446], [7.934, 3.975, 10.869], [1.488, 8.722, 11.595], [9.841, 3.925, 7.221], [6.93, 5.208, 11.229], [9.431, 4.328, 19.865], [6.497, 3.804, 16.492], [1.359, 10.039, 5.74], [8.41, 9.022, 7.688], [3.289, 8.158, 5.92], [5.456, 6.79, 6.717], [2.053, 6.406, 14.745], [3.045, 9.826, 7.933], [9.927, 9.384, 7.259], [4.448, 5.658, 10.634], [8.284, 3.799, 7.682], [2.766, 3.49, 10.76], [0.917, 4.305, 13.344], [10.483, 0.13, 6.385], [1.821, 7.074, 9.257], [7.74, 1.018, 6.268], [6.879, 6.454, 7.411], [4.402, 2.863, 6.427], [0.426, 1.409, 7.255], [0.406, 2.383, 11.748], [3.821, 6.833, 6.699], [3.861, 0.31, 5.657], [6.74, 5.192, 14.308], [5.996, 7.505, 11.527], [8.003, 7.577, 7.083], [0.567, 2.962, 7.647], [3.082, 6.84, 8.178], [1.454, 2.527, 10.536], [7.867, 2.301, 7.254], [8.279, 9.181, 9.28], [9.19, 0.723, 5.514], [6.716, 6.516, 9.03], [3.444, 5.372, 6.073], [4.472, 10.071, 8.706], [1.948, 3.514, 7.072], [8.11, 4.723, 19.049], [4.459, 10.442, 10.34], [2.856, 9.693, 6.303], [7.678, 8.055, 14.575], [9.252, 4.472, 11.744], [3.268, 4.801, 9.953], [2.498, 9.802, 12.239], [10.207, 3.497, 12.72], [8.104, 3.951, 9.274], [0.556, 2.949, 9.265], [3.469, 4.04, 7.023], [0.146, 9.426, 10.93], [7.447, 10.14, 7.05], [1.142, 3.925, 16.325], [5.781, 4.978, 15.628], [0.972, 7.634, 12.647], [4.073, 1.444, 14.092], [5.503, 2.229, 14.312], [3.98, 4.497, 8.528], [5.157, 0.792, 7.881], [1.836, 5.58, 9.865], [7.349, 2.65, 11.503], [3.275, 0.442, 11.375], [7.414, 4.981, 6.986], [9.624, 8.381, 10.186], [0.154, 7.482, 9.213], [7.47, 6.238, 20.429], [9.264, 8.843, 17.236], [9.202, 9.162, 19.315], [0.574, 10.101, 18.808], [0.264, 4.827, 19.107], [2.866, 2.395, 14.521], [7.806, 1.114, 15.237], [4.221, 0.057, 14.898], [5.76, 5.252, 20.372], [9.405, 2.866, 20.647], [2.419, 9.585, 24.498], [4.494, 10.112, 19.507], [2.417, 2.9, 22.972], [2.283, 4.311, 14.819], [5.916, 8.149, 22.978], [7.253, 1.929, 13.403], [4.167, 6.746, 22.492], [5.931, 2.19, 20.755], [9.418, 9.581, 24.503], [7.667, 9.268, 22.685], [2.416, 1.524, 24.445], [5.857, 9.394, 17.044], [0.6, 2.238, 18.512], [4.169, 0.235, 24.07], [2.539, 9.052, 19.223], [7.741, 1.485, 20.17], [2.417, 6.775, 24.448], [0.667, 9.268, 22.682], [0.67, 6.747, 22.491], [0.924, 7.656, 18.775], [0.667, 4.018, 22.68], [5.917, 2.901, 22.973], [7.668, 0.234, 24.071], [2.415, 4.333, 24.499], [7.666, 6.748, 22.492], [7.334, 0.11, 12.577], [4.166, 1.497, 22.489], [7.668, 5.484, 24.071], [0.67, 1.496, 22.487], [9.418, 2.9, 22.972], [9.533, 7.935, 20.811], [5.919, 4.329, 24.502], [5.92, 7.812, 20.854], [4.167, 5.484, 24.073], [7.669, 1.496, 22.488], [5.884, 8.799, 18.935], [0.668, 5.484, 24.07], [9.418, 6.771, 24.445], [0.705, 1.267, 20.235], [4.168, 4.019, 22.684], [4.146, 7.592, 18.784], [9.418, 8.15, 22.976], [2.345, 0.136, 20.488], [4.17, 9.271, 22.681], [9.417, 1.52, 24.441], [0.039, 0.574, 15.873], [2.418, 8.151, 22.975], [4.05, 1.439, 20.299], [0.668, 0.235, 24.068], [7.631, 7.532, 18.854], [4.206, 6.432, 20.462], [2.38, 2.643, 20.741], [5.917, 9.578, 24.507], [7.328, 10.08, 19.564], [9.418, 4.331, 24.5], [2.545, 5.405, 20.136], [0.652, 9.494, 16.798], [9.433, 0.316, 20.556], [0.77, 6.486, 20.358], [5.918, 1.519, 24.44], [7.668, 4.019, 22.682], [5.915, 6.77, 24.447], [6.581, 9.36, 10.805], [2.33, 3.778, 18.388], [8.949, 9.841, 14.302], [8.676, 7.786, 11.315], [7.909, 1.871, 18.236], [7.94, 6.44, 13.021], [5.894, 6.464, 16.393], [4.177, 4.744, 15.437], [9.782, 6.335, 14.296], [8.149, 6.819, 16.505], [2.446, 7.858, 20.892], [2.364, 8.114, 10.37], [2.63, 9.256, 17.157], [5.924, 1.605, 16.831], [9.398, 5.452, 21.042], [2.183, 1.088, 10.383], [4.344, 8.397, 15.777], [9.606, 2.497, 16.585], [0.496, 8.495, 15.038], [4.103, 2.214, 18.464]]}, "structure_after_r2SCAN": {"cell_angstrom": [10.5, 10.5, 30.0], "elements": "Si Si O O O Si O Si Si O O Si O O Si O O O O O O Si O O Si Si Si Si O O O Si O O O O Si O Si O O O O O Si O O O Si O O Si O Si O O Si O O O Si O Si O O O O O Si O Si O Hf O Hf O O O O O O O O O Hf Hf Hf Hf O O O O O O O Hf Hf Hf O O O O O Hf Hf O O O O Hf O Hf O O O Hf O Hf Hf O Hf O O Hf O O O O Hf Hf Hf O Hf O O O O O Hf O Hf O O O Dy Nd Nd O O Dy O O O Nd O O O Nd O O Nd Nd O O", "tags": "11010011101110000100101101000010011000100000001101111100010111110011101111111111112121212122211211222122222122221212212212121221212111212111122211111111111111111111", "positions_angstrom": [[0.751, 7.121, 14.024], [5.927, 6.281, 10.457], [6.332, 1.3, 5.493], [9.232, 2.934, 13.768], [5.314, 8.679, 8.701], [4.929, 1.329, 6.347], [4.087, 1.343, 12.366], [7.939, 3.987, 10.86], [1.51, 8.714, 11.53], [9.841, 3.925, 7.221], [6.892, 5.187, 11.206], [9.616, 4.302, 19.566], [6.582, 3.86, 16.422], [1.359, 10.039, 5.74], [8.41, 9.022, 7.688], [3.289, 8.158, 5.92], [5.456, 6.79, 6.717], [2.084, 6.476, 14.662], [3.045, 9.826, 7.933], [9.927, 9.384, 7.259], [4.424, 5.69, 10.627], [8.284, 3.799, 7.682], [2.765, 3.498, 10.744], [0.969, 4.445, 13.199], [10.483, 0.13, 6.385], [1.816, 7.087, 9.237], [7.74, 1.018, 6.268], [6.879, 6.454, 7.411], [4.402, 2.863, 6.427], [0.426, 1.409, 7.255], [0.397, 2.428, 11.749], [3.821, 6.833, 6.699], [3.861, 0.31, 5.657], [6.702, 5.172, 14.209], [6.005, 7.507, 11.512], [8.003, 7.577, 7.083], [0.567, 2.962, 7.647], [3.082, 6.84, 8.178], [1.452, 2.535, 10.539], [7.867, 2.301, 7.254], [8.279, 9.181, 9.28], [9.19, 0.723, 5.514], [6.716, 6.516, 9.03], [3.444, 5.372, 6.073], [4.472, 10.071, 8.706], [1.948, 3.514, 7.072], [8.388, 4.807, 18.651], [4.458, 10.436, 10.328], [2.856, 9.693, 6.303], [7.523, 7.952, 14.49], [9.253, 4.54, 11.698], [3.256, 4.814, 9.947], [2.514, 9.779, 12.213], [10.235, 3.598, 12.678], [8.104, 3.951, 9.274], [0.556, 2.949, 9.265], [3.469, 4.04, 7.023], [0.153, 9.43, 10.914], [7.447, 10.14, 7.05], [1.183, 3.974, 16.148], [5.798, 4.987, 15.574], [1.045, 7.464, 12.423], [4.135, 1.473, 14.008], [5.584, 2.228, 14.254], [3.98, 4.497, 8.528], [5.157, 0.792, 7.881], [1.828, 5.599, 9.858], [7.422, 2.635, 11.491], [3.274, 0.439, 11.355], [7.414, 4.981, 6.986], [9.63, 8.384, 10.185], [0.147, 7.483, 9.2], [7.693, 6.242, 20.124], [9.431, 8.775, 16.856], [9.418, 9.11, 18.998], [0.758, 10.068, 18.473], [0.493, 4.768, 18.881], [2.94, 2.446, 14.424], [7.923, 1.186, 15.203], [4.292, 0.045, 14.719], [5.998, 5.24, 20.071], [9.561, 2.836, 20.338], [2.611, 9.543, 24.186], [4.687, 10.118, 19.186], [2.609, 2.858, 22.661], [2.334, 4.378, 14.682], [6.108, 8.107, 22.666], [7.36, 1.942, 13.396], [4.359, 6.704, 22.18], [6.117, 2.137, 20.45], [9.61, 9.539, 24.191], [7.859, 9.226, 22.374], [2.608, 1.482, 24.133], [6.094, 9.471, 16.788], [0.763, 2.191, 18.234], [4.361, 0.193, 23.758], [2.722, 9.008, 18.915], [7.938, 1.417, 19.918], [2.609, 6.733, 24.136], [0.859, 9.226, 22.371], [0.862, 6.705, 22.18], [1.067, 7.626, 18.493], [0.859, 3.976, 22.368], [6.109, 2.859, 22.661], [7.86, 0.192, 23.759], [2.607, 4.291, 24.187], [7.858, 6.706, 22.18], [7.439, 0.098, 12.627], [4.358, 1.455, 22.177], [7.86, 5.442, 23.76], [0.862, 1.454, 22.175], [9.61, 2.858, 22.66], [9.698, 7.876, 20.494], [6.111, 4.287, 24.19], [6.131, 7.795, 20.542], [4.359, 5.442, 23.762], [7.861, 1.454, 22.176], [6.079, 8.807, 18.647], [0.86, 5.442, 23.758], [9.61, 6.729, 24.134], [0.895, 1.212, 19.938], [4.36, 3.977, 22.373], [4.343, 7.611, 18.488], [9.61, 8.108, 22.665], [2.532, 0.083, 20.182], [4.362, 9.229, 22.369], [9.609, 1.478, 24.129], [0.149, 0.581, 15.655], [2.61, 8.109, 22.664], [4.226, 1.409, 20.008], [0.86, 0.193, 23.757], [7.835, 7.535, 18.536], [4.426, 6.404, 20.141], [2.551, 2.606, 20.433], [6.109, 9.536, 24.195], [7.546, 10.042, 19.264], [9.61, 4.289, 24.188], [2.79, 5.381, 19.74], [0.841, 9.49, 16.465], [9.642, 0.243, 20.266], [0.979, 6.438, 20.058], [6.11, 1.477, 24.128], [7.86, 3.977, 22.371], [6.107, 6.728, 24.136], [6.637, 9.37, 10.847], [2.478, 3.708, 18.125], [8.834, 9.741, 14.464], [8.654, 7.818, 11.302], [8.072, 1.895, 18.012], [7.922, 6.426, 12.966], [5.938, 6.472, 16.308], [4.185, 4.74, 15.461], [9.794, 6.416, 14.274], [8.223, 6.701, 16.351], [2.64, 7.804, 20.578], [2.388, 8.18, 10.271], [2.796, 9.19, 16.849], [6.076, 1.672, 16.729], [9.564, 5.392, 20.769], [2.166, 1.09, 10.381], [4.577, 8.406, 15.587], [9.755, 2.476, 16.389], [0.567, 8.639, 14.628], [4.256, 2.208, 18.19]]}, "notes_on_the_results": {"known_limit": "Where our DFT code holds a lanthanide's 4f shell in the core, it uses pslibrary's PAW files with an added f projector. That projector was set by agreement with VASP, so a repeat in VASP isn't wholly independent. "}, "run_times": ["melt and quench of 2 cells with the learned potential PET-MAD, 64 runs (164 atoms): 2,217 to 6,336 s each on 4 vCPUs (AMD EPYC, Intel Xeon).", "r²SCAN relaxation in our DFT code, 128 runs (164 atoms): 153 to 1,060 s each on 16 vCPUs (AMD EPYC, Intel Xeon).", "HSE06 single point in our DFT code, 4 runs (164 atoms): 430 to 1,171 s each on 16 vCPUs (AMD EPYC, Intel Xeon)."]}